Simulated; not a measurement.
{"formula": "Mg0.233Y0.767S", "space_group": "Fm-3m", "property": "random alloy", "of": {"alloy": "Mg1-xYxS", "x": 0.767}, "method": {"name": "r²SCAN on a special quasirandom cell of 60 atoms, at 0 K and without the entropy of mixing", "program": "The DFT code, and icet 4.0 for the arrangement", "known_error": "We have no test on such alloys, and in our tests on eight alloys of two metals, the mixing energy missed the measured or fitted one by 17 meV per atom on average, and by 48 in Cu–Au."}, "notes": ["Mg and Y differ by an odd number of valence electrons. The cell has no spin and no defect to compensate that, where a real alloy may trap or compensate its carriers.", "Neither end member was found to have moments, and the cell was calculated without spin.", "The distances are means over each shared site's 6 nearest atoms.", "The formation energy is relative to hcp Mg, hcp Y (ferromagnetic in r²SCAN, unlike the real metal; the moments lower that metal by about 40 meV per Y atom) and orthorhombic S₈."], "structure": {"cell": {"a": 5.472}, "sites": [[{"Mg": 0.233, "Y": 0.767}, "4a", 0, 0, 0], ["S", "4b", 0.5, 0.5, 0.5]], "relaxed_in": "r²SCAN", "starting_structure": "one between the relaxed MgS and YS, both begun in the structure of MgS, which is a measured one from the Crystallography Open Database"}, "values": {"mixing_energy_meV_per_atom": 46.2, "interaction_parameter_eV_per_shared_site": 0.517, "formation_energy_eV_per_atom": -2.08, "density_g_per_cm3": 4.29, "volume_Å3_per_atom": 20.48, "volume_above_vegards_law_percent": 1.2, "mean_nearest_neighbour_distances_Å": {"Mg–S": 2.65, "Y–S": 2.76}}, "ground_state": {"method": "r²SCAN", "program": "dft", "energy_above_hull_meV_per_atom": 53}, "notes_on_the_results": {"notes": ["The cell has no gap in r²SCAN, so HSE06 wasn't run.", "Among measured and predicted phases the hull is of Y7S8 (Fm-3m), MgS (Fm-3m) and Mg, and lies 7 meV per atom below the end members in this structure, from which the mixing energy is taken.", "The mixing energy takes the end members on the cell's own k-points, and would be 45.7 meV per atom with them on their usual meshes. In our tests on small cells of metals, the k-points left errors of up to 4 meV per atom in the mixing energy.", "The structure is the supercell's average, in MgS's symmetry, and the atoms lie up to 0.19 Å from its sites. A learned potential took the relaxation's first steps, and DFT finished it."]}, "run_times": {"this_property": ["r²SCAN single point, 2 runs (2 atoms): 4 s (6×6×6 k-mesh, spin-polarised) and 5 s (1,024 k-points) on 4 vCPUs (Intel Xeon).", "r²SCAN relaxation (2 atoms, 6×6×6 k-mesh, 4 steps): 3 s on 4 vCPUs (Intel Xeon).", "r²SCAN single point with band energies, 3 runs (2 atoms, 6×6×6 k-mesh): from 3 s (bands at 18 k-points) to 4 s (bands at 68 k-points) on 4 vCPUs (Intel Xeon), summing to 10 s.", "The learned potential PET-MAD, first guess at the structure, which DFT may not use (2 atoms): 11 s on 4 vCPUs (Intel Xeon).", "r²SCAN single point, 7 runs (2 atoms): from 4 s (11×11×11 k-mesh, light settings) to 16 s (2,880 k-points) on 4 vCPUs (AMD EPYC), summing to 53 s.", "r²SCAN single point (60 atoms, 96 k-points): 4.0 min on 16 vCPUs (Intel Xeon).", "r²SCAN relaxation, 5 runs (2 atoms): from 7 s (8×8×8 k-mesh, spin-polarised, 5 steps) to 12 s (17×17×17 k-mesh, 4 steps) on 4 vCPUs (AMD EPYC), summing to 43 s.", "r²SCAN relaxation (60 atoms, 36 k-points, 4 steps): 2.1 min on 16 vCPUs (AMD EPYC).", "r²SCAN single point with band energies (2 atoms, 1,024 k-points, bands at 177 k-points): 7 s on 4 vCPUs (AMD EPYC).", "The learned potential PET-MAD, relaxations of the shaken end members, with the choice of their supercell (60 atoms): 38 s on 4 vCPUs (AMD EPYC).", "icet and the learned potential PET-MAD, search for a special quasirandom structure, and its relaxation to start DFT from (60 atoms): 35 s on 4 vCPUs (AMD EPYC).", "Together these used 1.9 vCPU-hours.", "Its runs, timed or not, include those on its pure end members."]}}